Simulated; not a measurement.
{"formula": "La(CN2)F", "space_group": "Cmcm", "property": "core-level binding energy in X-ray photoemission", "of": {"line": "N 1s"}, "method": {"name": "HSE06 without the valence electrons' spin–orbit coupling, with a core electron taken out of one atom in a supercell of 60 atoms, and the valence electrons relaxed (ΔSCF)", "program": "dft", "known_error": "In our tests without moments, this calculation in HSE06 missed 25 measured lines of B to Ti by 0.45 eV on average, mostly on the low side."}, "notes": ["The hole leaves the supercell charged. The DFT code adds 0.54 eV for its periodic images, with the electrons' permittivity of 3.4 to 4.9 that it gives in r²SCAN.", "Counted from the valence band's top, an energy tells as much of that top as of the atom's charge, and a spectrum that is counted from the Fermi level would lie higher.", "The energies are the calculation's own, with no measured line to set their scale. In the supercell, the DFT code's search for a lower state of the electrons was off. Satellites, vibrations and surfaces are left out.", "The remaining notes are on the crystal's structure and ground state.", "The gap in r²SCAN is typically 20 to 30% too narrow, by our tests."], "values": {"binding_energy_from_the_valence_band_top_eV": 395.45, "counted_from": "the valence band's top"}, "structure": {"cell": {"a": 3.877, "b": 8.736, "c": 7.84}, "sites": [["La", "4c", 0, 0.2774, 0.25], ["C", "4a", 0, 0, 0], ["N", "8f", 0, 0.1316, 0.5525], ["F", "4c", 0, 0.5822, 0.25]], "relaxed_in": "r²SCAN", "starting_structure": "a calculated one from the Materials Project"}, "ground_state": {"method": "r²SCAN", "program": "dft", "energy_above_hull_meV_per_atom": 0, "magnetic_order": "none"}, "notes_on_the_results": {"notes": ["The same calculation in plain r²SCAN gives 396.44 eV. Part of that difference is the core's own, and alike in all of the element's crystals."]}, "run_times": {"this_property": ["HSE06 single point (10 atoms, 48 k-points): 10 s on 16 vCPUs (AMD EPYC).", "r²SCAN DFPT permittivity and Born charges with their ground state (10 atoms, 80 k-points, further k-points of its own for the field's response): 11 s on 16 vCPUs (AMD EPYC).", "pydefect, image-charge correction: 2 s on 4 vCPUs (AMD EPYC).", "HSE06 ΔSCF core-level binding energy from a ground state and a spin-polarised core-hole run (60 atoms, 8 k-points): 17 min on 32 vCPUs (AMD EPYC).", "r²SCAN single point (10 atoms, 48 k-points): 10 s on 4 vCPUs (AMD EPYC).", "r²SCAN ΔSCF core-level binding energy from a ground state and a spin-polarised core-hole run (60 atoms, 8 k-points): 55 s on 16 vCPUs (AMD EPYC).", "Together these used 9.2 vCPU-hours."]}}